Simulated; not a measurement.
{"step": "RuH2(PF3)4* → RuH2(PF3)3* + PF3*", "covered_by": "Al*, 24 in the cell, or 14.9 a nm²", "face": "RuAl(100)", "about": "Part of a network of reactions for the thermal atomic layer deposition of RuAl on itself. The slab was cut from the crystal at rev-vdW-DF2's lattice (a = 2.993 Å), and is 8.8 Å thick, with its lowest 57% of atoms held and Al outermost. In rev-vdW-DF2 it had the lowest surface energy of 8 endings of 5 low-index faces that aren't polar, each in its smallest cell, at chemical potentials midway between those of the film's equilibria with its two neighbouring solids. In rev-vdW-DF2's tests of this slab with Cl, CO and an adatom, a finer k-mesh than the energies' moved an energy of adsorption by up to 0.02 eV (0.9%), a wider cell (where the site was the same) by 0.02 eV (0.9%), and more held layers by 0.02 eV (1.2%), where the percentages are of those energies' mean size.", "method": "Plane-wave PAW DFT in our DFT code. rev-vdW-DF2 made the structures and vibrations, from starts that learned potentials proposed, and r²SCAN+rVV10, optB88-vdW and RPBE are single points on those structures. optB88-vdW is close kin to rev-vdW-DF2, so their agreement shows little. RPBE has no dispersion, so it binds large fragments too weakly, to the slab and to each other. A star marks what is adsorbed. Energies are electronic, with no zero-point energy unless they say so. PET-MAD ran with D3 dispersion. The slab is Al72Ru54, with its lowest 72 atoms held, in a cell of 1.61 nm² by 32.5 Å, with a dipole correction. Its k-mesh is 2×2 shifted for structures and 3×3 for energies, which are extrapolated from a Gaussian smearing of 0.2 eV. Each energy had a search for lower electronic states. rev-vdW-DF2's also tested for a magnet, and the other methods have spin only where it found one. In a bond or a structure the slab's atoms are marked (s) and the layer's (l), and z is from the slab's highest atom under the layer alone. Atoms count as bonded within 1.22 times the sum of their covalent radii plus 0.1 Å, and hollows of different stacking aren't told apart. Wavenumbers are with the slab held still, so by the reduced mass the stretch of a bond to one of its atoms is too low, by up to about half where that atom is much the lighter. The layer is held still too, so the stretch of a heavy atom's bond to one of its light atoms can be several times too low. The layer serves as the surface. Its atoms stay near their places in the lowest arrangement found in which all touch the slab, and none of the slab's moves by over about 1.8 Å. Each energy is taken against that layer alone. Whatever the equation names is added to the whole layer. Whether such a layer would form, or last at a process's temperature, isn't tested here. Each reactant and product is at its lowest found, in a cell of its own with the whole layer. But RuH2(PF3)4* was sought by landing the free molecule, so a lower form may lie behind a barrier. A path may pass through such a form, and the values still count from the given one.", "the_layer_alone_in_rev-vdW-DF2": {"copies_by_their_bonds": {"Al to 4 Al and 1 Ru": 12, "Al to 4 Al": 6, "no bond to the slab": 6}, "contacts_of_bonding_length_between_copies": {"Al–Al": 60}}, "search": "The learned potential PET-MAD began 18 scans and 40 guesses with the bonds half made, and refined the lowest. DFT tried 3 of its lowest paths, and a lower one may exist. Moves between sites are taken to be faster than the step.", "known_errors": ["Against 15 barriers of small molecules on Ru, Rh, Ir and NiAl, derived from measurements (three are those of functionals that match molecular beams, one of them RPBE), the mean absolute error was 0.41 eV (46% of the mean size) in rev-vdW-DF2, 0.50 (55%) in r²SCAN+rVV10, 0.35 (39%) in optB88-vdW and 0.16 (18%) in RPBE. On average rev-vdW-DF2 put the 7 from the gas 0.56 eV (77%) too low, the 5 splittings on the surface 0.29 eV (31%) too low and the 3 recombinations 0.28 eV (22%) too high. In rev-vdW-DF2, 29 differences between them of over 0.2 eV (0.87 on average) were 58% off, and 86% had the right sign. So rev-vdW-DF2 missed our pass mark (0.2 eV and 25%, with differences under 50% off and 85% right in sign). RPBE met it. Trends between faces are barely tested. No measured case had a halogen, a precursor or a large ligand, or was on Mo or a silicide.", "In all 26 whole reactions that were checked against tabulated enthalpies (of metal halides, carbonyls and RuO₄), all four methods put the way from the gaseous precursor to the film too far uphill, by a mean 1.6 to 1.9 eV a molecule (47% to 57% of the mean size). Their spread doesn't show this error, and how it's shared among the steps is unknown.", "That check is of clean faces. Among spectators only two values were checked, water's binding among O on Ru and CO's barrier to burning among O on Rh (with 0.44 of a layer, against the measured 0.5), and the mean absolute error was 0.18 eV (20% of the mean size) in rev-vdW-DF2, 0.33 (37%) in r²SCAN+rVV10, 0.18 (21%) in optB88-vdW and 0.27 (30%) in RPBE. These are too few for a pass.", "A lower arrangement may exist. A fragment that is no step's reactant has seldom had such a start.", "Of 161 random states and tops on covered faces, a search twice as long from another seed found one lower by over 0.1 eV for 29 (18%), by 1.12 eV at most, and only a higher one for 25. It found one for 1 of the 2 that had none.", "In 14 random cases with no spin in the narrower cells, VASP's r²SCAN+rVV10 gave the saddles' heights over their two ends within 0.008 eV of this program's on average (1.0% of their mean size), and 0.04 eV at worst."], "outcome": "The top is a saddle that was converged on DFT's forces, with a negative curvature along its mode. DFT relaxations from its two sides gave the structures before and after it. Those could stop at 0.05 eV/Å, so either may be a shelf and no true minimum.", "top_above_the_reactants_eV": {"covered": {"rev-vdW-DF2": 0.66, "r²SCAN+rVV10": 0.71, "optB88-vdW": 0.64, "RPBE": 0.67, "range": "0.07 eV, 10% of their mean size (0.07 eV without RPBE)"}}, "top_above_the_free_molecule_eV": {"covered": {"rev-vdW-DF2": 0.03, "r²SCAN+rVV10": 0.04, "optB88-vdW": -0.2, "RPBE": 1.11, "range": "1.31 eV, 380% of their mean size (0.24 eV without RPBE)", "signs": "differ"}}, "rates": {"about": "By transition-state theory, at kT/h over the highest in free energy of the top and the two sides, with no tunnelling, diffusion or count of equivalent paths. Where two fragments meet, a constant is per site, and is to be multiplied by both coverages. The adsorbate's atoms vibrate harmonically on a rigid slab, with imaginary modes and those under 50 cm⁻¹ raised to that, which understates the entropy of what is loosely bound. They leave out the layer's own vibrations and the entropy of its arrangements. The products apart have no energy here, so no rise to them is counted.", "°C": [200, 300, 400], "forward": {"rev-vdW-DF2_zero_point_change_to_the_top_eV": -0.09, "rev-vdW-DF2_prefactor_over_the_top_at_300_°C_per_s": "2.2e+13", "log10_rate_constant_per_s": {"rev-vdW-DF2": [7.2, 8.3, 9.1], "r²SCAN+rVV10": [6.7, 7.9, 8.8], "optB88-vdW": [7.4, 8.5, 9.3], "RPBE": [7.1, 8.3, 9.1], "range": [0.7, 0.6, 0.5], "range_without_RPBE": [0.7, 0.6, 0.5]}}, "from_the_gas": {"about": "Of an ideal gas that is trapped at every collision, and then either leaves or takes this step, on 15 sites a nm².", "collisions_per_site_and_s_at_10_Pa": [3800.0, 3400.0, 3200.0], "log10_chance_per_collision": {"rev-vdW-DF2": [-4.5, -4.4, -4.3], "r²SCAN+rVV10": [-4.7, -4.5, -4.4], "optB88-vdW": [-2.1, -2.4, -2.5], "RPBE": [-16.1, -13.9, -12.4], "range": [14.0, 11.5, 9.9], "range_without_RPBE": [2.6, 2.1, 1.9]}}}, "in_rev-vdW-DF2": {"apart": {"RuH2(PF3)4*": "no bond to the slab"}, "along_the_path": {"before": {"eV_against_the_top_on_the_structures_mesh": -0.54, "parting_Ru1–P7_Å": 2.26, "bonded": "H to 1 Al"}, "top": {"eV_against_the_top_on_the_structures_mesh": 0.0, "parting_Ru1–P7_Å": 2.71, "bonded": "Ru to 1 Al; H to 1 Al (×2)"}, "after": {"eV_against_the_top_on_the_structures_mesh": -1.32, "parting_Ru1–P7_Å": 4.37, "bonded": "Ru to 2 Al; H to 1 Al"}}, "at_the_top": {"bonds_to_the_slab_Å": {"Ru1–Al(l)": [2.92], "H18–Al(l)": [1.81], "H19–Al(l)": [1.86]}, "own_bonds_Å": {"Ru1–P3": 2.24, "F2–P3": 1.58, "P3–F4": 1.58, "P3–F5": 1.58, "Ru1–P7": 2.71, "F6–P7": 1.59, "P7–F8": 1.61, "P7–F9": 1.59, "Ru1–P11": 2.27, "F10–P11": 1.58, "P11–F12": 1.57, "P11–F13": 1.57, "Ru1–P15": 2.27, "F14–P15": 1.57, "P15–F16": 1.57, "P15–F17": 1.58, "Ru1–H18": 1.72, "Ru1–H19": 1.69}, "bader_charge_e": -0.89, "bader_charges_e": {"Ru1": 0.11, "F2": -0.79, "P3": 2.38, "F4": -0.79, "F5": -0.79, "F6": -0.8, "P7": 2.31, "F8": -0.78, "F9": -0.8, "F10": -0.79, "P11": 2.39, "F12": -0.81, "F13": -0.8, "F14": -0.81, "P15": 2.39, "F16": -0.8, "F17": -0.79}, "work_function_eV": {"the_layer_alone": 4.27, "with_it": 4.32}, "wavenumbers_cm-1": "130i 13 14 18 19 24 35 39 43 45 49 52 57 69 72 78 98 107 168 179 189 195 198 199 233 268 277 310 321 340 344 347 355 363 370 438 466 480 496 565 632 641 734 772 786 802 803 826 829 836 837 845 853 857 998 1412 1585", "structure_Å": "Ru1 0.00 0.00 5.84; F2 1.01 2.71 7.44; P3 1.11 1.14 7.42; F4 0.80 0.88 8.94; F5 2.68 1.01 7.49; F6 -1.21 -3.02 6.83; P7 -1.54 -1.58 7.43; F8 -2.06 -2.09 8.86; F9 -2.98 -1.38 6.77; F10 2.00 -2.28 7.18; P11 1.58 -1.63 5.81; F12 1.35 -2.95 4.99; F13 3.01 -1.27 5.28; F14 -2.99 1.28 5.01; P15 -1.66 1.54 5.81; F16 -1.34 2.98 5.28; F17 -2.31 1.96 7.19; H18 -0.97 -0.99 4.82; H19 0.89 0.90 4.71; Al(l) -0.66 -0.66 3.07; Al(l) 1.54 1.55 3.10"}}, "notes": ["RuH2(PF3)4* is taken as it lands from the gas, with no full bond from its Ru to the slab. A form with one may be much lower, and may be the one in which it lands on another face.", "The clean face's top is no saddle.", "Where a top lies below the reactants or the products, the barrier is only the rise to the higher of those.", "In RPBE the reactant lies above the free molecule at this structure, so barriers and rates from that state mean little there."], "doubts": ["Some of these results are doubtful; see the notes after them."], "notes_on_the_results": {"doubts": ["In rev-vdW-DF2 3 of 4 starts of RuH2(PF3)4* on the clean face didn't stay as they were. The lowest of those became RuH2(PF2)2(PF3)2* + 2 F*, 5.17 eV below the given state, which may be short-lived.", "The layer itself may not last. In rev-vdW-DF2 a structure of it in which a copy rose out of contact with the slab lay 0.27 eV lower, and was set aside."]}, "run_times": ["a search for a fragment's layers with the learned potential PET-MAD (162 atoms): 1,801 s on 16 vCPUs (AMD EPYC).", "anneals by molecular dynamics, and relaxations with a learned potential, and not DFT (150 atoms): 136 s on one shared H100.", "relaxations with a learned potential, and not DFT (150 atoms): 1 s on one shared H100.", "rev-vdW-DF2 relaxation of a slab in our DFT code, 4 runs (150 atoms): 68 to 233 s each on 16 vCPUs (AMD EPYC, Intel Xeon).", "rev-vdW-DF2 single point on a slab in our DFT code, with a search for lower electronic states, 3 runs (150 atoms): 96 to 552 s each on 16 vCPUs (AMD EPYC, Intel Xeon).", "a search for a fragment's poses with the learned potential PET-MAD (169 atoms): 2,036 s on 16 vCPUs (AMD EPYC).", "a search for a step's saddles with the learned potential PET-MAD (169 atoms): 3,224 s on 16 vCPUs (AMD EPYC).", "rev-vdW-DF2 search for a saddle and its ends in our DFT code, with the learned potential PET-MAD choosing the steps (169 atoms): 5,612 s on 16 vCPUs (AMD EPYC).", "r²SCAN+rVV10 single point on a slab in our DFT code, with a search for lower electronic states, 2 runs (150 to 169 atoms): 295 to 305 s each on 16 vCPUs (AMD EPYC).", "optB88-vdW single point on a slab in our DFT code, with a search for lower electronic states, 2 runs (150 to 169 atoms): 251 to 342 s each on 16 vCPUs (Intel Xeon).", "RPBE single point on a slab in our DFT code, with a search for lower electronic states, 2 runs (150 to 169 atoms): 105 to 125 s each on 16 vCPUs (AMD EPYC, Intel Xeon).", "a run of our DFT code that needed more memory (169 atoms): 328 s on 16 vCPUs (AMD EPYC).", "rev-vdW-DF2 single point on a slab in our DFT code, with a search for lower electronic states (169 atoms): 376 s on 32 vCPUs (AMD EPYC).", "rev-vdW-DF2 force constants of an adsorbate by finite differences in our DFT code, 4 runs (169 atoms): 624 to 3,056 s each on 16 vCPUs (AMD EPYC, Intel Xeon)."]}